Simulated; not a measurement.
{"formula": "Ge3Si", "space_group": "P-4m2", "property": "refractive index and optical absorption", "method": {"name": "r²SCAN by independent particles, moved to HSE06's gap, without excitons, local fields, phonons or spin–orbit coupling", "program": "dft", "known_error": "In our tests on 54 crystals with direct gaps over 1.2 eV, it missed the refractive index measured below the gap by 3% on average, while Abbe numbers were about a quarter too high, and absorption near the edge was often only half the measured."}, "notes": ["Coordinates of k are in the reciprocal axes of the conventional cell."], "caution": "Some of these results are doubtful; see the notes after them.", "values": {"refractive_index_at_long_wavelengths": 3.69, "electronic_permittivity": 13.6, "refractive_index_at_589_nm": 4.67, "refractive_index_at_589_nm_by_polarisation": {"across c": 4.68, "along c": 4.64}, "birefringence_at_long_wavelengths": 0.005, "birefringence_at_589_nm": 0.041, "abbe_number": null, "onset_of_direct_absorption_at_1_per_μm_eV": 1.67, "onset_above_band_gap_eV": 0.76, "onset_of_direct_absorption_at_10_per_μm_eV": 2.31, "direct_absorption_at_589_nm_per_μm": 4.0, "efficiency_of_an_ideal_solar_cell_0.5_μm_thick_by_direct_absorption_percent": 16.9}, "structure": {"cell": {"a": 3.967, "c": 5.604}, "sites": [["Ge", "1a", 0, 0, 0], ["Ge", "2g", 0, 0.5, 0.2557], ["Si", "1c", 0.5, 0.5, 0.5]], "relaxed_in": "r²SCAN", "starting_structure": "an ordered model of a disordered alloy, made by putting other elements into a structure from the Materials Project or the Crystallography Open Database and relaxing it with the learned potential PET-OMat"}, "ground_state": {"method": "r²SCAN", "program": "dft", "energy_above_hull_meV_per_atom": 8, "magnetic_order": "none"}, "notes_on_the_results": {"notes": ["Every transition is moved up by 0.30 eV, which makes the least direct gap 1.18 eV, as in HSE06. The band gap in HSE06 is 0.91 eV, and without phonons nothing is absorbed between the two.", "The transition across r²SCAN's least direct gap, at a point near k = (0, 0, 0.05), is allowed: its Kane energy 2|p|²/m is 1.18 eV, as a mean over polarisations (1.8 across c and 0.00 along c). That is summed over the 2 transitions within about 0.03 eV of the lowest.", "Direct absorption that is under 1 per μm, but can still matter in a thick piece, begins at the least direct gap of 1.18 eV.", "The polarisations' onsets lie close together: their spread, from where one reaches 1 per μm to where all do, is 0.07 eV.", "Up to 8 eV, the mean ε₂, smoothed, has a peak of 36 at 4.4 eV.", "Light of 589 nm lies above the direct gap, so the index there is the real part of a complex one, which we haven't tested and which can change fast with the wavelength. The mean index rises by 0.7096 from 656 to 486 nm, for an Abbe number of 5.2, which doesn't count, since the crystal absorbs at or near those wavelengths.", "Sunlight (AM1.5G) offers 52.1 mA/cm² above the band gap of 0.91 eV, of which a film 500 nm thick on a mirror, with no reflection at its front, absorbs 30.1 by direct transitions. With only the radiative loss of a perfect absorber with that gap, a film's efficiency would be 16.9%.", "Spin–orbit coupling, which is left out, narrows the band gap by 0.08 eV, and may move the onsets by as much.", "The onsets share the error of HSE06's gap. In our tests on 27 semiconductors to which it gave under 1 eV, HSE06 missed the measured gap by 0.2 eV on average.", "The remaining notes are on the crystal's structure and ground state.", "At its size, the gap in r²SCAN is typically 20 to 40% too narrow, by our tests, and can be under half the real one."]}, "run_times": {"this_property": ["HSE06 single point with band energies (4 atoms, 245 k-points, bands at 5 k-points): 16 s on 16 vCPUs (AMD EPYC).", "r²SCAN single point with independent-particle optics, 2 runs (4 atoms, 392 k-points): 6 s (1 k-point for the optics, 7 empty bands) and 68 s (18 empty bands) on 4 vCPUs (AMD EPYC).", "Together these used 9.2 vCPU-minutes."]}}